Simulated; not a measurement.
{"formula": "Ra2CuGe2O7", "space_group": "P-42_1m", "property": "orbital make-up of the electronic states", "method": {"name": "r²SCAN+U (U = 3 eV on Cu), with Löwdin's projections of the states", "program": "our DFT code", "known_error": "In our tests on eleven compounds of Cr to Ni, VASP's U, which acts on other orbitals than our DFT code's, gave the d states 1 to 9 points more of the valence edge, in one made the lowest empty state another band's, and moved the d states' centre up by up to 0.4 eV and the anion's p down by up to 0.6 in the five where those were compared, while another choice of orbitals often changes a share by 10 to 60% of itself."}, "notes": ["Our DFT code projects the states on free atoms' orbitals, made orthogonal by Löwdin's method, and our own script averages over energy, so counts and shares are approximate.", "A shell's centre is the mean energy of the middle 80% of its filled states, over all its element's atoms, and its marks are the means around their 10% and 90% points. Its count includes its share of the bonds, so a formally empty shell has one too.", "What a shell has below the lowest energy that is counted, as in the 2s bands of N, O and F, is left out, so its count can be short.", "Energies are from the valence-band top, and states are counted down to −12 eV, or −17 for Ge 4s. A shell may have gaps between its marks, so its centre is a mean and needn't be a level. Weight in a distant band can pull a mark far out, and the centre too.", "The U lowers the filled states of the shell that it acts on and raises the empty ones, so these figures depend on its size.", "The shares of the highest filled and the lowest empty state are means over any states that are degenerate with them. Those within 0.3 eV can differ, since a flatter band nearby can outweigh that state.", "The rest of the states lies in shells that aren't named, such as most elements' outer s, or in no orbital, as between the atoms. Most metals' empty p shells aren't projected on, so their neighbours' counts and shares take in part of that weight.", "The empty d shell of Ra is projected on for the shares, and not for the counts.", "The d shell of Ra is wide enough to take in part of the neighbours' states, so its weight in the filled states can be too high.", "The values leave out spin–orbit coupling.", "The remaining notes are on the crystal's structure and ground state.", "Nearly all the compounds of Ra from which the hull is built are copies of like elements' compounds, so a missing competing phase is likelier than usual.", "In our tests on ten oxides and oxychlorides of divalent Cu, the gap in r²SCAN with a U missed measured ones by 0.4 eV on average, and was from 1.0 too narrow to 0.4 too wide.", "r²SCAN+U can choose the wrong magnetic order, or give one to a crystal that really has none."], "caution": "The crystal's structure or ground state is in some doubt; see the notes after the results.", "structure": {"cell": {"a": 8.598, "c": 5.568}, "sites": [["Ra", "4e", 0.1669, 0.6669, 0.4923], ["Cu", "2a", 0, 0, 0], ["Ge", "4e", 0.3623, 0.8623, 0.0211], ["O", "2c", 0, 0.5, 0.8567], ["O", "4e", 0.3668, 0.8668, 0.7115], ["O", "8f", 0.0801, 0.1875, 0.8425]], "relaxed_in": "r²SCAN+U (U = 3 eV on Cu)", "starting_structure": "a guess, made by putting other elements into another crystal's structure, with its cell estimated from like compounds, by learned potentials and a fit to DFT's volumes"}, "values": {"filled_shells": {"Cu 3d": {"electrons_per_atom": 9.2, "centre_eV": -2.84, "lower_mark_eV": -4.7, "upper_mark_eV": -0.6}, "Ge 4s": {"electrons_per_atom": 0.5, "centre_eV": -6.71, "lower_mark_eV": -7.8, "upper_mark_eV": -4.6}, "Ge 4p": {"electrons_per_atom": 1.0, "centre_eV": -3.65, "lower_mark_eV": -5.9, "upper_mark_eV": -1.7}, "O 2p": {"electrons_per_atom": 5.2, "centre_eV": -2.0, "lower_mark_eV": -5.2, "upper_mark_eV": -0.4}}, "shares_within_0.3_eV_of_the_valence_band_top_percent": {"O 2p": 76, "Cu 3d": 19, "Ra 6d": 1, "Ge 4p": 1, "the rest": 3}, "shares_within_0.3_eV_of_the_conduction_band_bottom_percent": {"Cu 3d": 69, "O 2p": 25, "Ra 6d": 1, "Ge 4p": 1, "the rest": 4}, "shares_of_the_highest_filled_state_percent": {"O 2p": 76, "Cu 3d": 20, "Ra 6d": 1, "the rest": 3}, "shares_of_the_lowest_empty_state_percent": {"Cu 3d": 69, "O 2p": 24, "Ra 6d": 1, "Ge 4p": 1, "the rest": 4}}, "ground_state": {"method": "r²SCAN+U", "program": "our DFT code", "energy_above_hull_meV_per_atom": 21, "magnetic_order": "antiferromagnetic"}, "notes_on_the_results": {"notes": ["The remaining notes are on the crystal's structure and ground state.", "The electrons with a U may settle in several states, and this is the lowest that a search found in this cell."]}, "run_times": {"this_property": ["Our DFT code, r²SCAN+U single point with density of states, 2 runs (24 atoms, 45 k-points, 490-point k-mesh for the density of states, spin-polarised): 3.9 min each on 16 vCPUs (Intel Xeon).", "Of these, the runs added for the analysis of the shells (methods run: r²SCAN+U) used 62 vCPU-minutes.", "Of these, the runs added for the analysis of the band edges (methods run: r²SCAN+U) used 62 vCPU-minutes.", "A calculation may also rest on runs that weren't added for it."]}}